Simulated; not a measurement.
{"formula": "Rb3K2AgBr6", "space_group": "C2/m", "property": "orbital make-up of the electronic states", "method": {"name": "r²SCAN+rVV10, with Löwdin's projections of the states", "program": "our DFT code", "known_error": "In our tests on 61 crystals, our DFT code and VASP agreed within 0.05 eV on a centre and 1 point on a share nine times in ten, but another choice of orbitals often changes a share by 10 to 60% of itself, and typically moves a centre by 0.1 eV, or by 0.3 for an early metal's d and 0.7 for a metal's p."}, "notes": ["Our DFT code projects the states on free atoms' orbitals, made orthogonal by Löwdin's method, and our own script averages over energy, so counts and shares are approximate.", "A shell's centre is the mean energy of the middle 80% of its filled states, over all its element's atoms, and its marks are the means around their 10% and 90% points. Its count includes its share of the bonds, so a formally empty shell has one too.", "Energies are from the valence-band top, and states are counted down to −12 eV, or −17 for Rb 4p, K 3p and Br 4p. A shell may have gaps between its marks, so its centre is a mean and needn't be a level. Weight in a distant band can pull a mark far out, and the centre too.", "The shares of the highest filled and the lowest empty state are means over any states that are degenerate with them. Those within 0.3 eV can differ, since a flatter band nearby can outweigh that state.", "These states are calculated without spin–orbit coupling, which would split Br 4p and Rb 4p.", "The remaining notes are on the crystal's structure and ground state.", "r²SCAN+rVV10 puts Cu's and Ag's filled d levels too high, so such a compound's gap is typically 1 to 2 eV too narrow, and can close."], "caution": "Some of these results are doubtful; see the notes after them.", "structure": {"cell": {"a": 7.987, "b": 13.824, "c": 8.039, "beta": 109.45}, "sites": [["Rb", "2a", 0, 0, 0], ["Rb", "4g", 0, 0.3277, 0], ["K", "4h", 0, 0.165, 0.5], ["Ag", "2d", 0, 0.5, 0.5], ["Br", "4i", 0.2659, 0, 0.7268], ["Br", "8j", 0.2286, 0.3446, 0.7216]], "relaxed_in": "r²SCAN+rVV10", "starting_structure": "a calculated one from the Alexandria database"}, "values": {"filled_shells": {"Rb 4p": {"electrons_per_atom": 6.0, "centre_eV": -9.64, "lower_mark_eV": -9.7, "upper_mark_eV": -9.6}, "K 3p": {"electrons_per_atom": 6.0, "centre_eV": -12.15, "lower_mark_eV": -12.3, "upper_mark_eV": -12.1}, "Ag 4d": {"electrons_per_atom": 10.0, "centre_eV": -1.46, "lower_mark_eV": -2.3, "upper_mark_eV": -0.1}, "Br 4p": {"electrons_per_atom": 5.7, "centre_eV": -1.37, "lower_mark_eV": -2.2, "upper_mark_eV": -0.7}}, "shares_within_0.3_eV_of_the_valence_band_top_percent": {"Br 4p": 57, "Ag 4d": 41, "the rest": 3}, "shares_within_0.3_eV_of_the_conduction_band_bottom_percent": {"Br 4p": 5, "the rest": 95}, "shares_of_the_highest_filled_state_percent": {"Br 4p": 59, "Ag 4d": 40, "the rest": 1}, "shares_of_the_lowest_empty_state_percent": {"Br 4p": 3, "the rest": 97}}, "ground_state": {"method": "r²SCAN+rVV10", "program": "our DFT code", "energy_above_hull_meV_per_atom": 42, "magnetic_order": "none"}, "notes_on_the_results": {"notes": ["The highest energy at which Rb 4p holds most of the states is −9.53 eV, and the next band begins 6.95 eV above that. The highest energy at which K 3p holds most of the states is −12.03 eV, and the next band begins 2.25 eV above that.", "The rest of the states lies in shells that aren't named, such as most elements' outer s, or in no orbital, as between the atoms. At the conduction-band bottom it is so large that the named shells are a poor description. Most metals' empty p shells aren't projected on, so their neighbours' counts and shares take in part of that weight."]}, "run_times": {"this_property": ["Our DFT code, r²SCAN+rVV10 single point with density of states (12 atoms, 4×4×4 k-mesh, 648-point k-mesh for the density of states): 46 s on 16 vCPUs (Intel Xeon)."]}}